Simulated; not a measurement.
{"formula": "SrAu2Al2", "space_group": "P4/nmm", "property": "phonon-limited electrical resistivity", "method": {"name": "Harmonic phonons and their coupling to the electrons by linear response in PBEsol, with spin–orbit coupling, and then the Boltzmann equation, whose result our own script scales to the converged plasma energy", "program": "dft", "known_error": "In our tests on 16 heavy metals it gave 0.6 to 1.3 times the measured resistivities, and typically 0.85 times."}, "notes": ["The mesh of phonons stands for a supercell 13 Å wide. The electrons' smearing of 0.4 eV, with which the phonons were calculated, can hide a weak charge-density wave. For the sums over the Fermi surface, the phonons and their coupling were interpolated onto a much denser mesh.", "The resistivity that is given without an axis is the inverse of the conductivity's mean over directions, the mean free path is a mean too, and the plasma energy a root mean square.", "In our tests on 19 superconductors, which were without spin–orbit coupling, λ in PBEsol missed the value inferred from experiment by a factor of 1.4 on average.", "It's in PBEsol since we don't run r²SCAN's linear response with spin–orbit coupling.", "The remaining notes are on the crystal's structure and ground state.", "A real form can lie above another if it is made at high pressure or temperature. DFT can also misrank two forms, as r²SCAN puts rutile above anatase, and hcp Co above bcc."], "caution": "Some of these results are doubtful; see the notes after them.", "structure": {"origin_choice": 2, "cell": {"a": 4.486, "c": 10.556}, "sites": [["Sr", "2c", 0.25, 0.25, 0.2491], ["Au", "2a", 0.75, 0.25, 0], ["Au", "2c", 0.25, 0.25, 0.6295], ["Al", "2b", 0.75, 0.25, 0.5], ["Al", "2c", 0.25, 0.25, 0.8753]], "relaxed_in": "r²SCAN", "starting_structure": "a calculated one from the Materials Project"}, "values": {"resistivity_300K_microohm_cm": 30, "resistivity_by_axis_300K_microohm_cm": {"a": 24, "c": 72}, "resistivity_rise_300K_percent_per_K": 0.35, "resistivity_77K_microohm_cm": 6.1, "resistivity_of_8nm_wire_along_best_of_three_axes_300K_microohm_cm": 35, "current_weighted_mean_free_path_300K_nm": 5.1, "drude_lifetime_300K_fs": 8.0, "electronic_thermal_conductivity_by_wiedemann_franz_300K_W_per_m_K": 24, "plasma_energy_eV": 4.5, "plasma_energy_by_axis_eV": {"a": 5.1, "c": 2.9}, "root_mean_square_fermi_speed_1e6_m_per_s": 0.59, "states_of_both_spins_at_fermi_level_per_eV_per_atom": 0.46, "electron_phonon_coupling_lambda": 0.51, "transport_electron_phonon_coupling": 0.53, "phonon_energy_below_which_half_of_the_transport_coupling_lies_meV": 7.6, "phonon_energy_below_which_half_of_the_resistivity_at_77K_lies_meV": 5.9}, "ground_state": {"method": "r²SCAN", "program": "dft", "energy_above_hull_meV_per_atom": 8, "magnetic_order": "none"}, "notes_on_the_results": {"notes": ["The values aren't for the structure given, but for the one to which it relaxes again in PBEsol without spin–orbit coupling, where its volume is 1.9% smaller.", "In μΩ cm, the resistivity is 1207 times the transport coupling, λ_tr, over the square of the plasma energy in eV, times 0.97 for how fully 300 K excites the phonons, and times 0.99 for the rest: the current favours the states that scatter least, and the bands change within kT of the Fermi level. The rise with temperature and the value at 77 K are by Ziman's formula, which at 77 K lay 10 to 80% above the full Boltzmann equation in our tests.", "The wire is a square one along a, the best of three directions at right angles, whose walls scatter every electron diffusely. Wires in other directions may differ: in our two tests on cubic metals, they gave up to 7% more in NiAl, and about twice as much in ReO₃.", "The mean free path isn't scaled to the converged plasma energy, and its convergence with the mesh for the Fermi surface wasn't checked. With an eighth of the points on the mesh for the Fermi surface, the resistivity comes out within 1%, and the wire's differs by under 1%. The full mesh's density of states is within 3% of the converged one. The phonons' own mesh wasn't refined. At q = (0, 0, 0.5), q = (0.5, 0, 0.5) and q = (0.5, 0.5, 0.5) in the reciprocal axes of the cell that is given, where a distortion would double the primitive cell, the phonons are merely interpolated, so an instability there could be missed.", "The remaining notes are on the crystal's structure and ground state.", "The crystal lies 8 meV per atom above another structure of this formula, one from OQMD in space group I4/mmm."]}, "run_times": {"this_property": ["PBEsol single point, 2 runs (10 atoms): 6 s (75 k-points) and 12 s (432 k-points) on 4 vCPUs (AMD EPYC).", "PBEsol relaxation (10 atoms, 196 k-points, 5 steps): 13 s on 4 vCPUs (AMD EPYC).", "PBEsol+SOC DFPT electron–phonon coupling with its ground state, Boltzmann resistivity and Eliashberg equations (10 atoms, 216 k-points, 8-point q-mesh, 4,096-point fine k- and q-mesh): 94 min on 60 vCPUs (Intel Xeon).", "Together these used 94 vCPU-hours."]}}